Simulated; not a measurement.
{"formula": "RhNb4S8", "space_group": "P6_3/mmc", "property": "optical response and colour of a metal", "method": {"name": "r²SCAN", "program": "dft", "known_error": "In our tests on 21 metals, its reflectance near 633 nm missed the measured one by 4 percentage points in the median, but by 19 to 28 in copper, TiN and AuAl₂, and in an earlier test by 38 in VN."}, "notes": ["The spectrum is that of independent particles, without local fields or spin–orbit coupling. The free electrons' damping isn't calculated, but taken as 0.1 eV. The transitions between bands are smeared by 0.1 eV, and their lifetimes, which would smooth peaks and dips, are left out.", "A reflectance is a flat surface's at normal incidence, and the colour is that of its mirror reflection in daylight. They and ε are means over polarisations. The film is free-standing and has that mean ε, and the sunlight is AM1.5G. The sphere is far smaller than the wavelength, and a value for a range is a mean over photon energy. The dip is the lowest clear local minimum from 390 to 750 nm, and its place is only rough.", "The lowest plasmon is taken as the first energy at which ε₁ rises through zero with an ε₂ under 2, or under 5 if that zero is sharp. The strongest peak of energy loss can lie far higher. Over 8 eV ε₁ often grazes zero, so the plasmon can be many eV wide, and another zero could have counted. Its energy hasn't been tested against measurement."], "structure": {"cell": {"a": 6.685, "c": 11.998}, "sites": [["Rh", "2a", 0, 0, 0], ["Nb", "2b", 0, 0, 0.25], ["Nb", "6h", 0.4921, 0.9842, 0.25], ["S", "4f", "1/3", "2/3", 0.1154], ["S", "12k", 0.1664, 0.3328, 0.6214]], "relaxed_in": "r²SCAN", "starting_structure": "a guess, made by putting other elements into another crystal's structure, and relaxing or resizing it with learned potentials"}, "values": {"unscreened_plasma_energy_of_free_electrons_eV": 1.74, "least_unscreened_plasma_energy_over_polarisations_eV": 1.58, "polarisation_of_plasmon_and_onset": "across c", "lowest_plasmon_eV": 21.55, "interband_onset_eV": null, "reflectance_percent": {"450 nm": 40, "550 nm": 34, "633 nm": 37, "650 nm": 37}, "permittivity_at_633_nm": {"ε1": 9.3, "ε2": 10}, "dip_in_reflectance": {"wavelength_nm": 580, "reflectance_percent": 31}, "interband_ε2": {"0.5 eV": 27, "0.75 eV": 22, "1 eV": 13, "1.25 eV": 12, "1.5 eV": 5.9, "2 eV": 9.5, "3 eV": 12, "5 eV": 12}, "colour_CIELAB": {"L*": 65, "a*": 1, "b*": -6, "C*": 6}, "sunlight_absorbed_by_an_opaque_piece_percent": 61, "daylight_through_a_10_nm_film_percent": 43, "width_of_hyperbolic_range_eV": 0.0, "absorption_of_a_small_sphere_in_water_um2_per_um3": {"400 to 700 nm": 9.3, "700 to 1350 nm": 6.5}, "mean_interband_ε2_from_800_to_2500_nm": 16}, "ground_state": {"method": "r²SCAN", "program": "dft", "energy_above_hull_meV_per_atom": 0, "magnetic_order": "none"}, "notes_on_the_results": {"notes": ["The free electrons' plasma energy is 1.74 eV (1.8 across c and 1.6 along c). The plasmon is given for light polarised across c, where the crystal conducts best. That polarisation's ε₁ first rises through zero at 0.36 eV, but with an ε₂ of 29 that is too damped to count as a plasmon. The lowest zero that is sharp, or has little loss, is the plasmon at 21.55 eV.", "Up to 8 eV, the mean ε₂ of the transitions between bands has local peaks of 10 at 2.0 eV, 13 at 2.8 eV and 12 at 4.9 eV. For light polarised across c, the ε₂ of the transitions between bands is already over 1 at 0.3 eV, the lowest energy that is looked at, so no onset is given. A clear window, in which it stays under 1 just above the plasmon, is looked for only where the plasmon lies under 5 eV.", "At 633 nm, by axis, ε is 12 + 12i across c and 4.2 + 6.6i along c. Depending on the polarisation, it reflects 41% across c and 29% along c, a contrast of 12 points.", "Between 0.5 and 5 eV, a small sphere of it in water absorbs with its most prominent peak at 4.09 eV, where its cross-section for each volume is 30 μm² per μm³ and ε is 2.5 + 8.3i for the polarisation that absorbs most. The sphere's plasmon needs ε₁ near −3.5 and a small ε₂.", "From 7.35 eV to 7.91 eV, ε₁ is negative for one polarisation and positive for another, and that is the widest of several such stretches. But to count as hyperbolic it has to be larger in size than ε₂ in both, and no such range is 0.05 eV wide. Within that stretch it comes nearest at 7.76 eV, where ε is −1.6 + 4.9i across c and 0.41 + 6.6i along c."]}, "run_times": {"this_property": ["r²SCAN single point with independent-particle optics (26 atoms, 196 k-points, 304 bands, k·p interpolation between the k-points): 61 s on 16 vCPUs (AMD EPYC)."]}}